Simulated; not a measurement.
{"reaction": "WCl4(NH2)2 → WCl3(NH2)2 + Cl", "what": "Loss of Cl from diamidotetrachlorotungsten as a radical, in the gas", "ligands": {"NH2": "amido"}, "about": "Each species is calculated as one uncharged molecule in vacuum, in its lowest form found, whatever its form in a real solid, liquid or vapour. Molecules are chosen to fill series, and some have never been made.", "series": ["Loss of Cl from WCl4Z2 as a radical, in the gas", "Loss of Cl from WClₙ(NH2)₆₋ₙ as a radical, in the gas"], "method": {"program": "The DFT code, in Gaussian basis sets, with all electrons and scalar relativity (X2C).", "structures": "Shapes, conformers and spins were searched with the learned potential OrbMol-v2. The lowest few of each spin were then relaxed in PBE0-D3(BJ), which also gave the harmonic vibrations. That used x2c-TZVPPall on C and H, and the energies' basis on other atoms.", "energies": "Single points on those structures, each with a search for lower electronic states, in x2c-TZVPPall (quadruple zeta from K on) with added diffuse functions, and with no counterpoise correction. Open shells are unrestricted, and so is a singlet where that lowers it. Each species has the spin that is lowest in ωB97M-V, which is the main method. ωB97M(2) is a double hybrid. Its second-order term can fail badly for a partly filled d shell, above all in the first row.", "CCSD(T)": "On restricted Hartree–Fock orbitals, in x2c-TZVPPall, plus MP2's change on going to x2c-QZVPPall with added diffuse functions. Hf to Hg instead have cc-pwCVTZ-PP and cc-pwCVQZ-PP, with core potentials. The valence is correlated, with any shells just under it, and the rest is frozen. It isn't extrapolated to a complete basis.", "thermal_terms": "An ideal gas at 1 bar, of rigid rotors with PBE0-D3(BJ)'s unscaled harmonic vibrations. The entropy of modes under about 100 cm⁻¹ is damped by Grimme's formula. Only one conformer counts, so entropies and free energies of floppy molecules are rough. All the methods share these terms, and the spin–orbit shift.", "charges_and_bond_orders": "Intrinsic charges and spin populations come from the DFT code's own form of intrinsic atomic orbitals, and bond orders are Wiberg–Mayer indices in similar orbitals.", "spin_orbit_coupling": "Its shift is that of self-consistent two-component PBE0, in a triple-zeta basis with spin–orbit core potentials on heavy atoms. A light degenerate radical has its first-order lowering instead, and a free F, Cl or Br atom has its hydride's shift plus that lowering (an atom's from the DFT code's built-in PBE atom)."}, "check_against_measurements": "On 30 measured transition metals' bond enthalpies (nearly all to F, Cl or methyl, and none of them to Zr or Hf), ωB97M-V is off by a mean of 18 kJ/mol (4.8%), and passes the marks that were set beforehand. Its changes between like molecules are 23% off, and 47 of the 49 clear ones have the right sign. The other methods' mean errors are PBE0-D3(BJ) 3.7%, r²SCAN-D4 6.2%, ωB97M(2) 5.3%, CCSD(T) 3.8% on 25. CCSD(T)'s leaves out 1 case with a free Cu atom or opposed spins, withheld by a rule made after this check showed that such values can be far off.", "check_of_the_search": "Of 139 random reactions that were searched again, with 2.5 times the effort and other random starts, 0 of 263 species and 2 of 32 saddles came out over 4 kJ/mol lower. The largest fall in a barrier was 41 kJ/mol (13%). The reaction enthalpies moved by a mean of 0.1 kJ/mol (0.04%). That leaves out 1 whose repeat hadn't ended.", "products_less_reactants": {"enthalpy_at_298_K_kJ_per_mol": {"ωB97M-V": 186.4, "PBE0-D3(BJ)": 208.6, "r²SCAN-D4": 232.2, "ωB97M(2)": 210.9, "CCSD(T)": 210.5}, "agreement": "The 5 values agree on its sign. They span 46 kJ/mol, or 25% of ωB97M-V's.", "its_parts_kJ_per_mol": {"ωB97M-V electronic energy": 196.1, "spin–orbit shift": -7.0, "PBE0-D3(BJ) zero-point energy": -4.8, "heating to 298 K": 2.2}, "PBE0-D3(BJ)_entropy_at_298_K_J_per_mol_K": 146, "ωB97M-V_Gibbs_energy_at_1_bar_kJ_per_mol": {"298 K": 143, "500 K": 112, "700 K": 81}, "D3(BJ)_dispersion's_part_of_PBE0's_value_kJ_per_mol": 11.8}, "the_broken_bond_in_PBE0-D3(BJ)": {"ligand": "Cl", "distances_Å": {"W–Cl": 2.307}, "bond_order": 0.84, "relaxed_force_constant_N_per_m": 183, "ligand's_intrinsic_charge_e": -0.31, "ligand's_Bader_charge_e": -0.51, "electronic_energy_to_part_the_unrelaxed_fragments_kJ_per_mol": 379, "their_relaxation_afterwards_kJ_per_mol": {"the rest": -160, "the ligand": 0}}, "ceilings_on_the_rate": {"method": "A rough ceiling, as no path was searched: the equilibrium constant, times the rate at which the two products would rejoin if every collision of hard spheres 5 Å across did so, and at most kT/h. A barrier to rejoining, a change of spin or the need to line up makes the real rate lower, perhaps by powers of ten. It's the forward rate alone, in the high-pressure limit, so a small molecule at a reactor's pressure can be far slower, and a surface far faster. The rates aren't checked against measurements, and an error of 10 kJ/mol changes one 8-fold at 300 °C. The methods share their entropies, whose error can be tenfold too, and isn't in the spread.", "200 °C": {"log10_of_the_rate_per_s": {"ωB97M-V": -3.0, "PBE0-D3(BJ)": -5.5, "r²SCAN-D4": -8.1, "ωB97M(2)": -5.7, "CCSD(T)": -5.7}, "spread_across_methods_in_powers_of_ten": 5.0, "in_ωB97M-V": {"set_by": "the products' parting", "ΔH_kJ_per_mol": 186, "log10_of_the_prefactor_of_exp(−ΔH/RT)_per_s": 17.6}}, "300 °C": {"log10_of_the_rate_per_s": {"ωB97M-V": 0.6, "PBE0-D3(BJ)": -1.4, "r²SCAN-D4": -3.6, "ωB97M(2)": -1.6, "CCSD(T)": -1.6}, "spread_across_methods_in_powers_of_ten": 4.2, "in_ωB97M-V": {"set_by": "the products' parting", "ΔH_kJ_per_mol": 186, "log10_of_the_prefactor_of_exp(−ΔH/RT)_per_s": 17.6}}, "400 °C": {"log10_of_the_rate_per_s": {"ωB97M-V": 3.1, "PBE0-D3(BJ)": 1.4, "r²SCAN-D4": -0.4, "ωB97M(2)": 1.2, "CCSD(T)": 1.2}, "spread_across_methods_in_powers_of_ten": 3.5, "in_ωB97M-V": {"set_by": "the products' parting", "ΔH_kJ_per_mol": 186, "log10_of_the_prefactor_of_exp(−ΔH/RT)_per_s": 17.6}}}, "species": [{"species": "WCl4(NH2)2", "name": "diamidotetrachlorotungsten", "formula": "H4Cl4N2W", "spin": "singlet", "starts_relaxed": {"by the learned potential": 32, "by DFT, until clearly higher": 2}, "in_PBE0-D3(BJ)": {"bonds_to_the_centre": [{"ligand": "Cl", "count": 4, "distances_Å": {"W–Cl": 2.307}, "bond_order": 0.84, "relaxed_force_constant_N_per_m": 183, "ligand's_intrinsic_charge_e": -0.31}, {"ligand": "NH2", "count": 2, "distances_Å": {"W–N": 1.957}, "bond_order": 1.14, "relaxed_force_constant_N_per_m": 380, "ligand's_intrinsic_charge_e": -0.12}], "angles_degrees": {"Cl–W–Cl": [91, 164], "Cl–W–N": [82, 98], "N–W–N": [180]}, "centre's_charge_e": {"intrinsic": 1.48, "Bader": 2.68}, "dipole_moment_D": 0.0, "highest_filled_level_eV": -8.36, "orbital_gap_eV": 4.17, "zero_point_energy_kJ_per_mol": 154.8, "entropy_at_298_K_J_per_mol_K": 423, "strongest_harmonic_infrared_bands_[cm⁻¹,km/mol]": [[366, 241], [646, 72], [771, 206], [1548, 194], [3552, 132]], "atoms_Å": "W 0.000 0.000 0.000; Cl -2.023 1.044 -0.375; Cl -1.057 -2.016 0.376; Cl 1.139 1.757 -0.969; Cl 1.941 -0.785 0.968; N 0.245 -0.777 -1.779; H 0.718 -0.313 -2.543; H -0.086 -1.693 -2.050; N -0.245 0.777 1.779; H 0.409 0.668 2.542; H -1.041 1.337 2.051"}}, {"species": "WCl3(NH2)2", "name": "diamidotrichlorotungsten", "formula": "H4Cl3N2W", "spin": "doublet", "⟨S²⟩_in_ωB97M-V": 0.755, "starts_relaxed": {"by the learned potential": 32, "by DFT, until clearly higher": 3}, "in_PBE0-D3(BJ)": {"bonds_to_the_centre": [{"ligand": "Cl", "count": 2, "distances_Å": {"W–Cl": 2.31}, "bond_order": 0.84, "relaxed_force_constant_N_per_m": 210, "ligand's_intrinsic_charge_e": -0.36}, {"ligand": "Cl", "count": 1, "distances_Å": {"W–Cl": 2.249}, "bond_order": 0.95, "relaxed_force_constant_N_per_m": 272, "ligand's_intrinsic_charge_e": -0.29}, {"ligand": "NH2", "count": 2, "distances_Å": {"W–N": 1.918}, "bond_order": 1.09, "relaxed_force_constant_N_per_m": 419, "ligand's_intrinsic_charge_e": -0.2}], "angles_degrees": {"Cl–W–Cl": [97, 165], "Cl–W–N": [86, 120], "N–W–N": [120]}, "centre's_charge_e": {"intrinsic": 1.43, "Bader": 2.43}, "centre's_intrinsic_spin_population": 0.93, "dipole_moment_D": 1.91, "highest_filled_level_eV": -6.48, "orbital_gap_eV": 2.77, "zero_point_energy_kJ_per_mol": 150.0, "entropy_at_298_K_J_per_mol_K": 404, "strongest_harmonic_infrared_bands_[cm⁻¹,km/mol]": [[357, 128], [533, 155], [602, 168], [1547, 123], [3556, 78]], "atoms_Å": "W 0.000 0.000 0.000; Cl 1.184 1.019 -1.703; Cl 1.554 -1.523 0.568; Cl -1.601 -0.610 1.550; N -1.309 -0.428 -1.335; H -1.211 -0.161 -2.304; H -2.235 -0.760 -1.108; N -0.007 1.717 0.854; H 0.424 2.534 0.446; H -0.600 1.935 1.642"}}, {"species": "Cl", "name": "chlorine atom", "formula": "Cl", "smiles": "[Cl]", "spin": "doublet", "⟨S²⟩_in_ωB97M-V": 0.752}], "run_times": ["search over shapes, conformers and spins, with the learned potential OrbMol-v2, 2 runs (10 to 11 atoms): 61 to 66 s each on 4 vCPUs (AMD EPYC).", "PBE0-D3(BJ) relaxations and vibrations, in the DFT code, 2 runs (10 to 11 atoms): 538 to 1,327 s each on 8 vCPUs (AMD EPYC).", "single points in four functionals, with PBE0's charges and bond orders, in the DFT code, 2 runs (10 to 11 atoms): 146 to 216 s each on 8 vCPUs (AMD EPYC).", "PBE0-D3(BJ) relaxations and vibrations, in the DFT code (1 atoms): 5 s on 4 vCPUs (Intel Xeon).", "single points in four functionals, with PBE0's charges and bond orders, in the DFT code (1 atoms): 7 s on 4 vCPUs (Intel Xeon).", "PBE0 single points without and with spin–orbit coupling, in the DFT code, 3 runs (2 to 11 atoms): 3 to 108 s each on 4 vCPUs (AMD EPYC).", "CCSD(T) in a triple-zeta basis, and MP2 in a quadruple-zeta one, in the DFT code, 2 runs (10 to 11 atoms): 315 to 1,168 s each on 16 vCPUs (AMD EPYC).", "CCSD(T) in a triple-zeta basis, and MP2 in a quadruple-zeta one, in the DFT code (1 atoms): 4 s on 4 vCPUs (AMD EPYC).", "PBE0-D3(BJ) single points of the two unrelaxed fragments, in the DFT code (10 atoms): 68 s on 4 vCPUs (AMD EPYC)."]}